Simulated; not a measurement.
{"formula": "SrCo2(PO4)2", "space_group": "P-1", "property": "lattice thermal conductivity", "of": {"temperature_K": 600}, "method": {"name": "the phonons' Boltzmann equation with three-phonon, four-phonon and isotope scattering but none by spins, and wave-like tunnelling between branches, on forces from r²SCAN+U", "program": "The DFT code, phono3py 4.13 and FourPhonon 1.3, with our own scripts for the force constants", "known_error": "In our test of r²SCAN near 300 K on 7 crystals with such strongly damped phonons, it was typically a factor of 1.4 from the measured value, and mostly too low. None of those was a metal or a magnet, or held hydrogen."}, "notes": ["The crystal is taken as perfectly ordered, and any mixing of its elements on one kind of site, as in a solid solution, would usually lower the conductivity, and greatly if their masses differ widely.", "The conductivity is a mean over directions, for the perfect lattice as it is at 0 K, whether or not that survives to this temperature.", "The force constants were fitted to the forces in 142 randomly displaced supercells, with Born charges found by perturbation theory with PBEsol+U, on the crystal as relaxed in that, with a U of 3.32 eV on Co.", "The forces are those of the ferrimagnetic state that was calculated, at 0 K. Heat that the spins carry is left out, and so is their scattering of phonons. That scattering would lower the lattice's part, above all where the spins are disordered. In our test at 300 K, MnF₂, MnO and MnTe, and NiO and Fe₂O₃ with a U, came out at 0.7 to 1.4 times their measured conductivities, but Cr₂O₃ at 3.4 times.", "The strongest bonds set the cubic forces' share, which says little of a loosely held atom.", "The carriers' medians are weighted by the heat that each mode carries, and that of the free path needn't be the product of the other two. These medians follow whichever modes still carry the heat, so more scattering can raise them.", "Branches are counted from the lowest at each wavevector.", "The phonons' mesh has 225 wavevectors, and a listed mode's share of the heat is that of all its equivalent wavevectors together. The modes nearest Γ also stand for the longer waves that the mesh misses, so their shares, and those of the lowest frequencies, depend on the mesh. The four-phonon rates are sampled at random, so the lifetime and share of a mode that is scattered mostly that way can be far off.", "Tunnelling between branches is in the conductivity, and is left out of the shares of the heat and of the medians.", "An element's sites are numbered in the order in which the structure lists them.", "The heat capacity and the diffusivity too are the vibrations' alone.", "Wavevectors q are in the reciprocal axes of the conventional cell.", "The remaining notes are on the crystal's structure and ground state.", "In our tests on oxides, the gap in r²SCAN with a U missed measured ones by 0.5 eV on average, and was about as often too wide as too narrow.", "r²SCAN+U can choose the wrong magnetic order, or give one to a crystal that really has none."], "caution": "Some of these results are doubtful; see the notes after them.", "structure": {"cell": {"a": 5.02, "b": 8.661, "c": 9.294, "alpha": 114.27, "beta": 102.92, "gamma": 92.97}, "sites": [["Sr", "2i", 0.225, 0.2336, 0.0531], ["Co", "2i", 0.1592, 0.4174, 0.706], ["Co", "2i", 0.3845, 0.1082, 0.4145], ["P", "2i", 0.106, 0.7805, 0.6894], ["P", "2i", 0.3066, 0.7081, 0.187], ["O", "2i", 0.0088, 0.3347, 0.8414], ["O", "2i", 0.0092, 0.6196, 0.7066], ["O", "2i", 0.0267, 0.9355, 0.8186], ["O", "2i", 0.0695, 0.2313, 0.4783], ["O", "2i", 0.3553, 0.7538, 0.0535], ["O", "2i", 0.4165, 0.7958, 0.6992], ["O", "2i", 0.423, 0.8662, 0.3588], ["O", "2i", 0.4406, 0.5568, 0.2007]], "relaxed_in": "r²SCAN+U (U = 2.3 eV on Co)", "starting_structure": "a calculated one from the Materials Project"}, "values": {"conductivity_W_per_m_K": 1.3, "conductivity_by_axis_W_per_m_K": {"a": 1.4, "b": 1.3, "c": 1.3}, "principal_conductivities_W_per_m_K": [1.2, 1.3, 1.4], "isotopically_pure_conductivity_W_per_m_K": 1.3, "conductivity_in_100_nm_grains_W_per_m_K": 1.2, "conductivity_by_axis_within_one_100_nm_grain_W_per_m_K": {"a": 1.3, "b": 1.1, "c": 1.2}, "frequency_below_which_heat_is_carried_in_100_nm_grains_cm-1": {"50%": 46, "90%": 142}, "percent_of_heat_by_the_lowest_three_branches_in_100_nm_grains": 78, "lattice_thermal_diffusivity_mm2_per_s": 0.49, "isochoric_heat_capacity_MJ_per_m3_K": 2.67, "heat_carriers": {"median_free_path_nm": 15, "median_speed_km_per_s": 2.6, "median_lifetime_ps": 4.1, "percent_of_heat_capacity_that_carries_half_the_heat": 0.39}, "frequency_below_which_heat_is_carried_cm-1": {"50%": 43, "90%": 122}, "percent_of_heat_by_frequency_cm-1": {"0 to 25": 14, "25 to 50": 47, "50 to 75": 23, "75 to 100": 5, "100 to 125": 3, "125 to 150": 2, "150 to 175": 1, "175 to 200": 1, "200 to 225": 0, "225 to 250": 1, "over 250": 5}, "percent_of_heat_by_branch": {"1": 34, "2": 29, "3": 18, "4": 2, "5": 1, "6": 1, "7 to 78": 14}, "modes_that_carry_the_most_heat": [{"branch": 3, "at": "q = (1/9, 0, 0)", "equivalent_wavevectors": 2, "frequency_cm-1": 42, "speed_km_per_s": 5.3, "lifetime_ps": 4.7, "percent_of_heat": 3.0}, {"branch": 1, "at": "q = (1/9, 0, 0)", "equivalent_wavevectors": 2, "frequency_cm-1": 19, "speed_km_per_s": 2.5, "lifetime_ps": 21, "percent_of_heat": 2.9}, {"branch": 1, "at": "q = (0, 0, 1/5)", "equivalent_wavevectors": 2, "frequency_cm-1": 22, "speed_km_per_s": 2.8, "lifetime_ps": 16, "percent_of_heat": 2.8}, {"branch": 2, "at": "q = (0, 1/5, −1/5)", "equivalent_wavevectors": 2, "frequency_cm-1": 28, "speed_km_per_s": 3.3, "lifetime_ps": 10, "percent_of_heat": 2.8}, {"branch": 1, "at": "q = (0, 1/5, −1/5)", "equivalent_wavevectors": 2, "frequency_cm-1": 24, "speed_km_per_s": 3.0, "lifetime_ps": 12, "percent_of_heat": 2.7}, {"branch": 2, "at": "q = (0, 1/5, 0)", "equivalent_wavevectors": 2, "frequency_cm-1": 21, "speed_km_per_s": 2.6, "lifetime_ps": 16, "percent_of_heat": 2.6}, {"branch": 1, "at": "q = (0, 1/5, 0)", "equivalent_wavevectors": 2, "frequency_cm-1": 20, "speed_km_per_s": 2.5, "lifetime_ps": 17, "percent_of_heat": 2.6}, {"branch": 3, "at": "q = (0, 1/5, −1/5)", "equivalent_wavevectors": 2, "frequency_cm-1": 45, "speed_km_per_s": 4.8, "lifetime_ps": 4.1, "percent_of_heat": 2.3}], "heat_capacity_weighted_anharmonic_linewidth_percent_of_frequency": 7.7, "that_linewidth_without_four_phonon_scattering_percent": 4.3, "cubic_forces_at_classical_thermal_displacements_percent_of_harmonic": 20, "four_phonon_percent_of_heat_carrying_phonons_scattering": 27, "tunnelling_percent_of_conductivity": 39}, "ground_state": {"method": "r²SCAN+U", "program": "dft", "energy_above_hull_meV_per_atom": 0, "magnetic_order": "ferrimagnetic"}, "notes_on_the_results": {"notes": ["The direction of the lowest principal value lies 33° from the normal to a and b.", "The conductivity would be 31% higher without four-phonon scattering, and unchanged in the relaxation-time approximation.", "Our own correction for the longest sound waves, which phono3py's mesh samples poorly, gives 13% of the conductivity.", "The grains' walls are taken to scatter every phonon. The conductivity in grains includes 0.51 W/(m K) of tunnelling, which was calculated again with the walls' scattering added to the modes' widths. The values by axis within one grain include tunnelling.", "Tunnelling isn't calculated again for the mean values without four-phonon scattering and with one isotope of each element, but is held at 0.51 W/(m K).", "By the fitted force constants, the lowest optical mode at Γ is 67 cm⁻¹, with 35% of its kinetic energy on O (10% on O4), 28% on Co (21% on Co2), 21% on Sr and 16% on P (13% on P1); and the lowest mode of the waves that double the cell, at q = (0, 1/2, 0), is 43 cm⁻¹, moving the atoms mostly along a, with 32% of its kinetic energy on O, 32% on Co (19% on Co1 and 13% on Co2), 20% on Sr and 16% on P. A mode can be low because its atoms are heavy, so these shares needn't show which atom is held most loosely.", "At 600 K its phonons are strongly damped. Heat then also shifts their frequencies, which is left out, and can change the value by a third or more.", "A separate calculation of its harmonic spectrum, by frozen waves, found no imaginary mode at its own wavevectors.", "The remaining notes are on the crystal's structure and ground state.", "Its opposed Co moments are equal, as in an antiferromagnet, and it counts as ferrimagnetic only because no symmetry relates their sites."]}, "run_times": {"this_property": ["Drawing of randomly displaced supercells: 7 s on 4 vCPUs (AMD EPYC).", "r²SCAN+U single point, 146 runs (spin-polarised): from 20 s (78 atoms, 4 k-points) to 1.7 min (130 atoms, 6 k-points) on 16 vCPUs (AMD EPYC), summing to 1.9 h.", "PBEsol+U single point, 3 runs (26 atoms, spin-polarised): from 13 s (36 k-points) to 40 s (128 k-points) on 16 vCPUs (AMD EPYC), summing to 66 s.", "PBEsol+U search for the lowest filling of the orbitals (26 atoms, 12 k-points, spin-polarised, light settings): 1.8 min on 4 vCPUs (AMD EPYC).", "PBEsol+U relaxation (26 atoms, 36 k-points, spin-polarised, 6 steps): 46 s on 16 vCPUs (AMD EPYC).", "PBEsol+U single point with band energies, 2 runs (26 atoms, 128 k-points, spin-polarised): 41 s (bands at 45 k-points) and 63 s (bands at 152 k-points) on 16 vCPUs (AMD EPYC).", "PBEsol+U DFPT permittivity and Born charges with their ground state (26 atoms, 36 k-points, further k-points of its own for the field's response, spin-polarised): 2.2 min on 16 vCPUs (AMD EPYC).", "phono3py and FourPhonon, phonon Boltzmann transport with three-phonon scattering and randomly sampled four-phonon processes, after a fit of force constants to given forces (26 atoms, 225 three-phonon q-points): 24 min on 16 vCPUs (AMD EPYC).", "Together these used 38 vCPU-hours."]}}